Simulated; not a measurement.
{"formula": "Zr3Zn3Ga", "space_group": "Imm2", "property": "electric field gradients and quadrupole couplings", "method": {"name": "r²SCAN", "program": "dft", "known_error": "In our tests on 74 crystals, none a known magnet or with a U, 83 quadrupole couplings lay typically 10% from the measured ones, but small ones can be far off, and in four salts with nearly degenerate d orbitals Fe's Mössbauer splittings were mostly 1.6 to 3 times too large."}, "notes": ["The gradients are for atoms at rest. Vzz is the tensor's principal value of largest size. A coupling is the size of eQVzz/h, for the isotope's tabulated quadrupole moment Q (Stone, IAEA, INDC(NDS)-0833, 2021). A site's number counts its element's sites in the structure's order.", "The gradients are those of the magnetic state, whose order, uneven filling of the orbitals or slight distortion can give a site a gradient or an asymmetry that the structure's symmetry forbids. Where it makes a site's atoms differ, the largest is given. An NQR line leaves out the hyperfine field of that order, which would split it."], "caution": "The crystal's structure or ground state is in some doubt; see the notes after the results.", "values": {"sites": {"Zr1": {"Vzz_1e21_V_per_m2": -6.71, "asymmetry": 0.15, "isotope": "91Zr", "quadrupole_coupling_size_MHz": 28.6, "highest_NQR_line_MHz": 8.53}, "Zr2": {"Vzz_1e21_V_per_m2": -8.26, "asymmetry": 0.19, "isotope": "91Zr", "quadrupole_coupling_size_MHz": 35.1, "highest_NQR_line_MHz": 10.5}, "Zr3": {"Vzz_1e21_V_per_m2": -10.1, "asymmetry": 0.21, "isotope": "91Zr", "quadrupole_coupling_size_MHz": 42.9, "highest_NQR_line_MHz": 12.8}, "Zn1": {"Vzz_1e21_V_per_m2": 5.05, "asymmetry": 0.17, "isotope": "67Zn", "quadrupole_coupling_size_MHz": 14.9, "highest_NQR_line_MHz": 4.44}, "Zn2": {"Vzz_1e21_V_per_m2": 6.86, "asymmetry": 0.04, "isotope": "67Zn", "quadrupole_coupling_size_MHz": 20.2, "highest_NQR_line_MHz": 6.07}, "Zn3": {"Vzz_1e21_V_per_m2": 4.25, "asymmetry": 0.4, "isotope": "67Zn", "quadrupole_coupling_size_MHz": 12.5, "highest_NQR_line_MHz": 3.65}, "Ga": {"Vzz_1e21_V_per_m2": 6.38, "asymmetry": 0.06, "Vzz_axis": "along a", "isotope": "69Ga", "quadrupole_coupling_size_MHz": 26.4, "highest_NQR_line_MHz": 13.2}}}, "structure": {"cell": {"a": 3.324, "b": 4.172, "c": 18.323}, "sites": [["Zr", "2a", 0, 0, 0], ["Zr", "2a", 0, 0, 0.3981], ["Zr", "2b", 0, 0.5, 0.1998], ["Zn", "2a", 0, 0, 0.5576], ["Zn", "2a", 0, 0, 0.84], ["Zn", "2b", 0, 0.5, 0.7674], ["Ga", "2b", 0, 0.5, 0.6331]], "relaxed_in": "r²SCAN", "starting_structure": "a calculated one from the Alexandria database"}, "ground_state": {"method": "r²SCAN", "program": "dft", "energy_above_hull_meV_per_atom": 73, "magnetic_order": "antiferromagnetic"}, "notes_on_the_results": {"notes": ["By Löwdin's projections, Ga's p orbital along the axis of Vzz holds 0.85 electrons, and the two across it 1.07 each on average. These counts move charge from anions to cations, so they compare only between sites with like neighbours, and to about 0.03 electron. In our tests such counts followed large changes of a gradient, but not always those of about 10%.", "At Zr1, Zr2, Zr3, Zn1, Zn2 and Zn3, a coarser mesh of k-points may change the gradient by up to a quarter, or by 0.04 × 10²¹ V/m² where it is small.", "The remaining notes are on the crystal's structure and ground state.", "Only some starts reach its moments, and DFT often gives such a metal moments that the real one lacks, so this one's may not be real."]}, "run_times": {"this_property": ["r²SCAN single point with electric field gradients, 2 runs (14 atoms, spin-polarised): 2.4 min (360 k-points) and 5.9 min (768 k-points) on 16 vCPUs (AMD EPYC).", "r²SCAN single point (14 atoms, 400 k-points, spin-polarised): 3.6 min on 16 vCPUs (AMD EPYC).", "Together these used 3.2 vCPU-hours."]}}